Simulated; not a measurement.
{"formula": "AgNb3O8", "space_group": "Cm", "property": "band gap", "method": {"name": "HSE06, without phonons or spin–orbit coupling, but for the values that name the coupling", "program": "dft", "known_error": "In our tests on 25 oxides of early transition metals to which it gave 2 to 4 eV, HSE06 missed the measured gap, mostly an edge of absorption, by 0.4 eV on average, and was usually too wide."}, "notes": ["HSE06's band edges were sought on its k-mesh, at points where the ground state's bands lie at or near their edges, and where its own levels pointed to a narrower gap. So a place that symmetry doesn't fix is usually taken from those bands, and is only rough.", "Coordinates of k are in the reciprocal axes of the conventional cell."], "values": {"band_gap_eV": 3.21, "gap_type": "indirect", "valence_top_at": "near k = (0, 0.5, 0)", "conduction_bottom_at": "Γ", "least_direct_gap_eV": 3.47, "least_direct_gap_at": "zone-boundary point k = (0.5, 0.5, 0)", "band_gap_with_spin_orbit_eV": 3.14}, "structure": {"cell": {"a": 13.087, "b": 3.829, "c": 7.298, "beta": 107.48}, "sites": [["Ag", "2a", 0, 0, 0], ["Nb", "2a", 0.0363, 0, 0.5403], ["Nb", "2a", 0.2632, 0, 0.9954], ["Nb", "2a", 0.3294, 0, 0.5475], ["O", "2a", 0.1199, 0, 0.8471], ["O", "2a", 0.1866, 0, 0.543], ["O", "2a", 0.2988, 0, 0.285], ["O", "2a", 0.3621, 0, 0.8514], ["O", "2a", 0.5031, 0, 0.5785], ["O", "2a", 0.7709, 0, 0.0261], ["O", "2a", 0.8757, 0, 0.5777], ["O", "2a", 0.9921, 0, 0.289]], "relaxed_in": "r²SCAN", "starting_structure": "a calculated one from the Alexandria database"}, "ground_state": {"method": "r²SCAN", "program": "dft", "energy_above_hull_meV_per_atom": 72, "band_gap_eV": 2.18, "magnetic_order": "none"}, "notes_on_the_results": {"notes": ["The gap with spin–orbit coupling is HSE06's, less the 0.07 eV that the coupling takes from the gap in r²SCAN on this structure.", "The remaining notes are on the crystal's structure and ground state.", "Another structure of this formula, one built by analogy with a form of AgTa₃O₈, in space group P2_1/c, lies 72 meV per atom below the crystal.", "Another structure of this formula, a measured one (COD 7209349) in space group Ibam, lies 63 meV per atom below the crystal."]}, "run_times": {"this_property": ["HSE06 single point with band energies (12 atoms, 72 k-points, bands at 5 k-points): 45 s on 16 vCPUs (Intel Xeon).", "r²SCAN+SOC single point with band energies (12 atoms, 60 k-points, with a search for the band edges over many further k-points): 28 s on 16 vCPUs (AMD EPYC).", "Together these used 19 vCPU-minutes.", "Of these, the runs added for a study of the band edges with spin–orbit coupling (methods run: r²SCAN+SOC) used 7.5 vCPU-minutes.", "A calculation may also rest on runs that weren't added for it."]}}